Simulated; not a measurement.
{"formula": "Cs2CrCl4F2", "space_group": "C2/m", "property": "orbital make-up of the electronic states", "method": {"name": "r²SCAN+U+rVV10 (U = 1 eV on Cr), with Löwdin's projections of the states", "program": "our DFT code", "known_error": "In our tests on eleven compounds of Cr to Ni, VASP's U, which acts on other orbitals than our DFT code's, gave the d states 1 to 9 points more of the valence edge, in one made the lowest empty state another band's, and moved the d states' centre up by up to 0.4 eV and the anion's p down by up to 0.6 in the five where those were compared, while another choice of orbitals often changes a share by 10 to 60% of itself."}, "notes": ["Our DFT code projects the states on free atoms' orbitals, made orthogonal by Löwdin's method, and our own script averages over energy, so counts and shares are approximate.", "A shell's centre is the mean energy of the middle 80% of its filled states, over all its element's atoms, and its marks are the means around their 10% and 90% points. Its count includes its share of the bonds, so a formally empty shell has one too.", "What a shell has below the lowest energy that is counted, as in the 2s bands of N, O and F, is left out, so its count can be short.", "Energies are from the valence-band top, and states are counted down to −12 eV, or −17 for Cs 5p. A shell may have gaps between its marks, so its centre is a mean and needn't be a level. Weight in a distant band can pull a mark far out, and the centre too.", "The U lowers the filled states of the shell that it acts on and raises the empty ones, so these figures depend on its size.", "The shares of the highest filled and the lowest empty state are means over any states that are degenerate with them. Those within 0.3 eV can differ, since a flatter band nearby can outweigh that state.", "The rest of the states lies in shells that aren't named, such as most elements' outer s, or in no orbital, as between the atoms. Most metals' empty p shells aren't projected on, so their neighbours' counts and shares take in part of that weight.", "The empty d shell of Cs isn't projected on, so the other atoms' shares take in part of that weight.", "These states are calculated without spin–orbit coupling, which would split Cs 5p.", "The remaining notes are on the crystal's structure and ground state.", "In our tests on five chlorides and bromides, the gap in r²SCAN with a U was up to 1.5 eV too narrow. We have tested no fluoride, whose gap may be several eV too narrow.", "r²SCAN+U+rVV10 can choose the wrong magnetic order, or give one to a crystal that really has none."], "caution": "The crystal's structure or ground state is in some doubt; see the notes after the results.", "values": {"filled_shells": {"Cs 5p": {"electrons_per_atom": 6.0, "centre_eV": -5.98, "lower_mark_eV": -6.3, "upper_mark_eV": -5.1}, "Cr 3d": {"electrons_per_atom": 4.0, "centre_eV": -2.9, "lower_mark_eV": -4.7, "upper_mark_eV": -0.5}, "Cl 3p": {"electrons_per_atom": 5.5, "centre_eV": -1.32, "lower_mark_eV": -3.3, "upper_mark_eV": -0.3}, "F 2p": {"electrons_per_atom": 5.5, "centre_eV": -3.5, "lower_mark_eV": -5.0, "upper_mark_eV": -1.4}}, "shares_within_0.3_eV_of_the_valence_band_top_percent": {"Cl 3p": 88, "Cr 3d": 9, "F 2p": 2, "the rest": 2}, "shares_within_0.3_eV_of_the_conduction_band_bottom_percent": {"Cr 3d": 65, "F 2p": 17, "Cl 3p": 14, "the rest": 4}, "shares_of_the_highest_filled_state_percent": {"Cl 3p": 77, "Cr 3d": 19, "F 2p": 2, "the rest": 2}, "shares_of_the_lowest_empty_state_percent": {"Cr 3d": 69, "F 2p": 20, "Cl 3p": 7, "the rest": 4}, "other_spins_edge_below_the_valence_band_top_eV": 0.02, "other_spins_edge_above_the_conduction_band_bottom_eV": 1.71, "top_and_bottom_have_opposite_spins": false}, "structure": {"cell": {"a": 11.605, "b": 6.987, "c": 5.718, "beta": 100.99}, "sites": [["Cs", "4i", 0.3302, 0, 0.6643], ["Cr", "2a", 0, 0, 0], ["Cl", "8j", 0.09, 0.2351, 0.8129], ["F", "4i", 0.1237, 0, 0.2431]], "relaxed_in": "r²SCAN+U+rVV10 (U = 1 eV on Cr)", "starting_structure": "a calculated one from the Alexandria database"}, "ground_state": {"method": "r²SCAN+U+rVV10", "program": "our DFT code", "energy_above_hull_meV_per_atom": 84, "magnetic_order": "ferromagnetic", "kind_of_order_is_decided_in_this_method": false}, "notes_on_the_results": {"notes": ["The highest energy at which Cs 5p holds most of the states is −5.73 eV, and the next band begins 0.60 eV above that.", "The remaining notes are on the crystal's structure and ground state.", "The magnetic order is undecided, since the lowest states are too close to rank with confidence.", "The gap depends on the order: in r²SCAN+U+rVV10 and on the same k-points, another state, with opposed spins and no net moment, has a gap that is 0.06 eV wider.", "The electrons with a U may settle in several states, and this is the lowest that a search found in this cell."]}, "run_times": {"this_property": ["Our DFT code, r²SCAN+U+rVV10 single point with density of states (9 atoms, 5×5×5 k-mesh, 10×10×10 k-mesh for the density of states, spin-polarised): 70 s on 16 vCPUs (Intel Xeon)."]}}